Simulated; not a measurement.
{"formula": "CaPt2GaAl", "space_group": "I-4m2", "property": "optical response and colour of a metal", "method": {"name": "r²SCAN", "program": "dft", "known_error": "In our tests on 21 metals, its reflectance near 633 nm missed the measured one by 4 percentage points in the median, but by 19 to 28 in copper, TiN and AuAl₂, and in an earlier test by 38 in VN."}, "notes": ["The spectrum is that of independent particles, without local fields or spin–orbit coupling. The free electrons' damping isn't calculated, but taken as 0.1 eV. The transitions between bands are smeared by 0.1 eV, and their lifetimes, which would smooth peaks and dips, are left out.", "A reflectance is a flat surface's at normal incidence, and the colour is that of its mirror reflection in daylight. They and ε are means over polarisations. The film is free-standing and has that mean ε, and the sunlight is AM1.5G. The sphere is far smaller than the wavelength, and a value for a range is a mean over photon energy.", "The lowest plasmon is taken as the first energy at which ε₁ rises through zero with an ε₂ under 2, or under 5 if that zero is sharp. The strongest peak of energy loss can lie far higher. Over 8 eV ε₁ often grazes zero, so the plasmon can be many eV wide, and another zero could have counted. Its energy hasn't been tested against measurement."], "structure": {"cell": {"a": 4.092, "c": 11.245}, "sites": [["Ca", "2a", 0, 0, 0], ["Pt", "4e", 0, 0, 0.3803], ["Ga", "2c", 0, 0.5, 0.25], ["Al", "2d", 0, 0.5, 0.75]], "relaxed_in": "r²SCAN", "starting_structure": "a calculated one from the Alexandria database"}, "values": {"unscreened_plasma_energy_of_free_electrons_eV": 6.02, "least_unscreened_plasma_energy_over_polarisations_eV": 4.69, "polarisation_of_plasmon_and_onset": "across c", "lowest_plasmon_eV": 13.88, "interband_onset_eV": null, "reflectance_percent": {"450 nm": 47, "550 nm": 72, "633 nm": 73, "650 nm": 73}, "permittivity_at_633_nm": {"ε1": -15, "ε2": 13}, "interband_ε2": {"0.5 eV": 63, "0.75 eV": 39, "1 eV": 33, "1.25 eV": 30, "1.5 eV": 23, "2 eV": 12, "3 eV": 7.0, "5 eV": 4.5}, "plasmonic_quality_−ε1/ε2_at_633_nm": 1.2, "colour_CIELAB": {"L*": 87, "a*": -6, "b*": 20, "C*": 20}, "sunlight_absorbed_by_an_opaque_piece_percent": 29, "daylight_through_a_10_nm_film_percent": 38, "width_of_hyperbolic_range_eV": 0.0, "absorption_of_a_small_sphere_in_water_um2_per_um3": {"400 to 700 nm": 29, "700 to 1350 nm": 3.8}, "mean_interband_ε2_from_800_to_2500_nm": 35}, "ground_state": {"method": "r²SCAN", "program": "dft", "energy_above_hull_meV_per_atom": 35, "magnetic_order": "none"}, "notes_on_the_results": {"notes": ["The free electrons' plasma energy is 6.02 eV (6.6 across c and 4.7 along c). The plasmon is given for light polarised across c, where the crystal conducts best. That polarisation's ε₁ first rises through zero at 5.06 eV, but with an ε₂ of 4.4 that is too damped to count as a plasmon. With such a loss a zero counts only if its width is under a fifth of its energy, and this one's width is 2.48 eV. The lowest zero that is sharp, or has little loss, is the plasmon at 13.88 eV. By axis, the lowest plasmons are: none under 8 eV (a zero at 5.06 eV is too damped) across c and 6.91 eV along c.", "Up to 8 eV, the mean ε₂ of the transitions between bands has a local peak of 7.6 at 3.2 eV. For light polarised across c, the ε₂ of the transitions between bands is already over 1 at 0.3 eV, the lowest energy that is looked at, so no onset is given. A clear window, in which it stays under 1 just above the plasmon, is looked for only where the plasmon lies under 5 eV.", "At 633 nm, depending on the polarisation, it reflects 70% across c and 80% along c, a contrast of 9 points by the unrounded values.", "Between 0.5 and 5 eV, a small sphere of it in water absorbs with its most prominent peak at 2.72 eV, where its cross-section for each volume is 52 μm² per μm³ and ε is −2.7 + 5.4i for the polarisation that absorbs most. By 5 eV that cross-section has risen further, to 83. The sphere's plasmon needs ε₁ near −3.5 and a small ε₂.", "From 5.07 eV to 5.61 eV, ε₁ is negative for one polarisation and positive for another, and that is the widest of several such stretches. But to count as hyperbolic it has to be larger in size than ε₂ in both, and no such range is 0.05 eV wide. Within that stretch it comes nearest at 5.28 eV, where ε is 0.72 + 4.9i across c and −1.2 + 4.4i along c."]}, "run_times": {"this_property": ["r²SCAN single point with independent-particle optics (5 atoms, 800 k-points, 400-point k-mesh for the optics, 77 bands, k·p interpolation between the k-points): 58 s on 4 vCPUs (AMD EPYC)."]}}